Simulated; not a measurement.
{"formula": "Ba4HfTi3O12", "space_group": "I4mm", "property": "barrier to an ion's migration", "of": {"ion": "O", "charge": -2, "mechanism": "vacancy", "path": "the easiest"}, "method": {"name": "r²SCAN in a supercell, on paths from nudged elastic bands in the learned potential PET-MAD", "program": "The DFT code, with UPET 0.3.1 and ASE 3.30 for the paths", "known_error": "For doubly charged ions in crystals without moments we have compared only four barriers with measurements, which plain r²SCAN missed by 0.1 to 0.3 eV, three of them too low."}, "notes": ["The barrier is the least energy, above the lowest form of one isolated vacancy, at which the hops that were found join into an endless path. The energy to make the vacancy, its binding to other defects, and zero-point motion are left out.", "The supercell has 80 atoms and repeats every 11.4 Å, with the crystal's lattice held. The vacancy is made by removing O²⁻, against a uniform background charge, so no polaron goes with it.", "The potential's own values come from structures that the learned potential PET-MAD relaxed and DFT didn't. The potential was trained on r²SCAN, and has no notion of charge.", "An element's sites are numbered in the order in which the structure lists them.", "Fixed settings of the search for hops, unless a run says otherwise: BFGS relaxes the defect's forms to 0.015 eV/Å or for 150 steps, whichever comes first. A band starts with 5 to 9 images between its ends, and has springs of 1 eV/Å² and the improved tangent. FIRE moves it to 0.3 eV/Å or for 25 steps, and then, with its top image climbing and looser limits for the others, to 0.04 eV/Å or for 80 steps. A band that passes a resting place is split there. A top image that hasn't settled is then moved on its own, by BFGS. A hop is given up if its ends relax to other places, if over 0.12 eV/Å is left on its top image, or if an atom jumps over 2.2 Å between images. In a larger cell BFGS relaxes each form and saddle to 0.01 eV/Å or for 110 steps, with a saddle kept from moving along its band. Any band still running 120 minutes into the search is stopped, and so is any relaxation at 180 minutes.", "Fixed settings of DFT's correction of a hop: it takes up to 10 quasi-Newton steps, which start from the potential's force constants and move no atom over 0.2 Å. They end once the next is predicted to change the energy by under 0.02 eV, or 0.06 after the last that is allowed, and that change is added. A saddle whose first forces reach 0.15 eV/Å (rms) is also tested by a step off it, if any step is left.", "The values leave out spin–orbit coupling.", "The remaining notes are on the crystal's structure and ground state.", "The gap in r²SCAN is typically 20 to 30% too narrow, by our tests."], "caution": "Some of these results are doubtful; see the notes after them.", "structure": {"cell": {"a": 8.061, "c": 8.185}, "sites": [["Ba", "8c", 0.2493, 0.2493, 0], ["Hf", "2a", 0, 0, 0.2527], ["Ti", "2a", 0, 0, 0.7507], ["Ti", "4b", 0, 0.5, 0.2377], ["O", "2a", 0, 0, 0.0001], ["O", "2a", 0, 0, 0.5129], ["O", "4b", 0, 0.5, 0.0154], ["O", "8d", 0.2496, 0, 0.7557], ["O", "8d", 0.2574, 0, 0.2584]], "relaxed_in": "r²SCAN", "starting_structure": "an ordered model of a disordered alloy, made by putting other elements into a structure from the Materials Project or the Crystallography Open Database and relaxing it with the learned potential PET-OMat"}, "values": {"barrier_eV": 0.61, "path_crosses_the_crystal": "in the ab plane", "hops_calculated_in_DFT": [{"between": "O4 and O4", "length_Å": 2.85, "direction": "along ⟨110⟩", "saddle_above_the_lowest_form_eV": 0.61}, {"between": "O3 and O4", "length_Å": 2.82, "direction": "along ⟨101⟩", "saddle_above_the_lowest_form_eV": 0.61}], "energy_above_the_lowest_form_eV": {"O3": 0.0, "O4": 0.0}, "neighbours_of_the_moving_ion": {"at_the_limiting_saddle": "1 Ti at 1.76 Å and 2 Ba at 2.52 Å", "nearest_other_atom_there": "O at 2.60 Å", "nearest_Ti_there_had_they_not_moved": "1.40 Å", "nearest_Ti_when_it_is_on_its_lattice_site": "2 at 2.02 Å"}, "by_the_learned_potential_alone": {"barrier_without_size_correction_eV": 0.78, "energies_along_the_limiting_hop_without_size_correction_eV": [0.0, 0.23, 0.61, 0.78, 0.63, 0.28, 0.07], "limiting_hop_bows_by_Å": 0.1}}, "ground_state": {"method": "r²SCAN", "program": "dft", "energy_above_hull_meV_per_atom": 8, "magnetic_order": "none"}, "notes_on_the_results": {"notes": ["In PET-MAD the perfect supercell is slightly unstable: relaxed from small random shifts, its atoms end up to 0.14 Å from their sites, and its energy falls by 4.5 meV per atom, or 0.36 eV in all. The hops are those of the distorted supercell, with one of each kind standing for the rest.", "As the potential relaxes it in this supercell, without DFT, the vacancy is lowest at O3. It is 0.07 eV higher at O4, 0.89 eV higher at O2, 0.94 eV higher at O1 and 1.03 eV higher at O5.", "The barrier isn't corrected for the strain between the defect and its periodic copies, which is often worth 0.1 eV. The potential's correction, from a cell of 320 atoms (16.1 Å), wasn't applied, since its energies, on structures that it relaxed and DFT didn't, shift there against each other by up to 0.10 eV, which for an anion's vacancy may come from a change of its charge in the potential, and not from strain. By a sum over point charges, the charge's interaction with its copies makes the barrier too high by about 0.4 eV divided by the static permittivity, which wasn't calculated.", "On the potential's vacancy and saddle, r²SCAN found forces of 0.11 eV/Å (rms). Relaxing them in r²SCAN moved atoms by up to 0.04 Å. That took 1 step for the vacancy and 1 step for the saddle.", "Joining hops into one network in all three directions takes 0.64 eV, by a calculation that rests partly on structures which only the potential relaxed.", "In the supercell the potential has 0.78 eV for the saddle that limits its own easiest path, and on the same structures, with no atom moved, a second potential, PET-OMat, has 0.66 eV.", "The search follows a limited number of forms and hops, and can miss a lower path. Of 22 candidate hops, 8 were followed to a saddle."]}, "run_times": {"this_property": ["The learned potential PET-MAD, relaxations and nudged elastic bands for a vacancy's hops (79 atoms, at least 8 paths, minima and saddles relaxed again with 319 atoms): 4.4 min on 16 vCPUs (Intel Xeon).", "The learned potential PET-MAD, finite-difference Hessian to precondition DFT's steps, 4 runs (79 atoms): 68 to 77 s each on 4 vCPUs (Intel Xeon), summing to 4.8 min.", "r²SCAN single point, 8 runs (79 atoms, 1 k-point, charged cell): 18 to 23 s each on 4 vCPUs (AMD EPYC), summing to 2.6 min.", "Together these used 1.7 vCPU-hours."]}}